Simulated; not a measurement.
{"formula": "NbCuGeSi", "space_group": "P4/nmm", "property": "optical response and colour of a metal", "method": {"name": "r²SCAN", "program": "dft", "known_error": "In our tests on 21 metals, its reflectance near 633 nm missed the measured one by 4 percentage points in the median, but by 19 to 28 in copper, TiN and AuAl₂, and in an earlier test by 38 in VN."}, "notes": ["The spectrum is that of independent particles, without local fields or spin–orbit coupling. The free electrons' damping isn't calculated, but taken as 0.1 eV. The transitions between bands are smeared by 0.1 eV, and their lifetimes, which would smooth peaks and dips, are left out.", "A reflectance is a flat surface's at normal incidence, and the colour is that of its mirror reflection in daylight. They and ε are means over polarisations. The film is free-standing and has that mean ε, and the sunlight is AM1.5G. The sphere is far smaller than the wavelength, and a value for a range is a mean over photon energy.", "r²SCAN puts the filled d bands of Cu too high, so any transitions from them begin too low, in a true metal by some tenths of an eV.", "The lowest plasmon is taken as the first energy at which ε₁ rises through zero with an ε₂ under 2, or under 5 if that zero is sharp. The strongest peak of energy loss can lie far higher. Over 8 eV ε₁ often grazes zero, so the plasmon can be many eV wide, and another zero could have counted. Its energy hasn't been tested against measurement."], "structure": {"origin_choice": 2, "cell": {"a": 3.634, "c": 8.819}, "sites": [["Nb", "2c", 0.25, 0.25, 0.267], ["Cu", "2a", 0.75, 0.25, 0], ["Ge", "2b", 0.75, 0.25, 0.5], ["Si", "2c", 0.25, 0.25, 0.8232]], "relaxed_in": "r²SCAN", "starting_structure": "a calculated one from the Open Quantum Materials Database"}, "values": {"unscreened_plasma_energy_of_free_electrons_eV": 2.0, "least_unscreened_plasma_energy_over_polarisations_eV": 1.95, "polarisation_of_plasmon_and_onset": "none, as they are those of the mean ε", "lowest_plasmon_eV": 19.22, "interband_onset_eV": null, "reflectance_percent": {"450 nm": 53, "550 nm": 56, "633 nm": 56, "650 nm": 56}, "permittivity_at_633_nm": {"ε1": 16, "ε2": 31}, "interband_ε2": {"0.5 eV": 21, "0.75 eV": 18, "1 eV": 21, "1.25 eV": 27, "1.5 eV": 20, "2 eV": 31, "3 eV": 23, "5 eV": 16}, "colour_CIELAB": {"L*": 79, "a*": 1, "b*": 2, "C*": 2}, "sunlight_absorbed_by_an_opaque_piece_percent": 47, "daylight_through_a_10_nm_film_percent": 16, "width_of_hyperbolic_range_eV": 0.0, "absorption_of_a_small_sphere_in_water_um2_per_um3": {"400 to 700 nm": 8.6, "700 to 1350 nm": 2.6}, "mean_interband_ε2_from_800_to_2500_nm": 21}, "ground_state": {"method": "r²SCAN", "program": "dft", "energy_above_hull_meV_per_atom": 42, "magnetic_order": "none"}, "notes_on_the_results": {"notes": ["The free electrons' plasma energy is 2.00 eV (2.0 across c and 1.9 along c). The mean ε₁ first rises through zero at 0.39 eV, but with an ε₂ of 35 that is too damped to count as a plasmon. The lowest zero that is sharp, or has little loss, is the plasmon at 19.22 eV.", "Up to 8 eV, the mean ε₂ of the transitions between bands has local peaks of 28 at 1.2 eV and 31 at 2.0 eV. It is already over 1 at 0.3 eV, the lowest energy that is looked at, so no onset is given. A clear window, in which it stays under 1 just above the plasmon, is looked for only where the plasmon lies under 5 eV.", "At 633 nm, depending on the polarisation, it reflects 55% across c and 58% along c, a contrast of 4 points by the unrounded values.", "The absorption of a small sphere of it in water has no strong, clear peak between 0.5 and 5 eV, but rises to 34 μm² per μm³ by 5 eV. The sphere's plasmon needs ε₁ near −3.5 and a small ε₂.", "From 4.09 eV to 4.69 eV, ε₁ is negative for one polarisation and positive for another, and that is the widest of several such stretches. But to count as hyperbolic it has to be larger in size than ε₂ in both, and no such range is 0.05 eV wide. Within that stretch it comes nearest at 4.23 eV, where ε is 2.0 + 18i across c and −1.7 + 16i along c."]}, "run_times": {"this_property": ["r²SCAN single point with independent-particle optics (8 atoms, 486 k-points, 98 bands, k·p interpolation between the k-points): 60 s on 4 vCPUs (AMD EPYC)."]}}